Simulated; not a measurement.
{"formula": "K2U2TiTe6", "space_group": "C2/m", "property": "band gap", "method": {"name": "HSE06, without phonons or spin–orbit coupling", "program": "dft", "known_error": "We have no test on such magnets, and in our tests on four magnetic dioxides of actinides HSE06 missed the measured gap by 0.3 eV on average."}, "notes": ["The least direct gap is taken within one spin.", "HSE06 can hold up moments and open a false gap in a compound that is really a metal, as many with one d electron or a mixed valence are.", "HSE06 with spin–orbit coupling isn't set up here for magnets.", "Spin–orbit coupling, which is left out, splits a partly filled f shell, and may change this gap markedly.", "Coordinates of k are in the reciprocal axes of the conventional cell.", "The remaining notes are on the crystal's structure and ground state.", "A partly filled 5f shell has several states in r²SCAN, and a calculation can end in one that is up to 0.1 eV per atom above the lowest, with another gap and another ranking of the magnetic orders. In our tests, r²SCAN's volumes for metals with moments on uranium ran from 4% too small to 7% too large.", "DFT can miss strong correlation in the 5f bands of uranium, so the real states at the Fermi level may be quite different.", "r²SCAN+rVV10 can give a metal moments that are too large, or that the real one lacks, and can choose the wrong order."], "caution": "The crystal's structure or ground state is in some doubt; see the notes after the results.", "values": {"band_gap_eV": 0.44, "gap_type": "indirect", "valence_top_at": "Γ", "conduction_bottom_at": "zone-boundary point k = (0.5, 0.5, 0)", "least_direct_gap_eV": 0.66, "least_direct_gap_at": "zone-boundary point k = (0.5, 0.5, 0)", "band_gap_with_spin_orbit_eV": null}, "structure": {"cell": {"a": 7.467, "b": 12.811, "c": 8.723, "beta": 107.49}, "sites": [["K", "4g", 0, 0.1737, 0], ["U", "4h", 0, 0.3316, 0.5], ["Ti", "2c", 0, 0, 0.5], ["Te", "4i", 0.2403, 0, 0.294], ["Te", "8j", 0.232, 0.1542, 0.7097]], "relaxed_in": "r²SCAN+rVV10", "starting_structure": "a calculated one from the Alexandria database"}, "ground_state": {"method": "r²SCAN+rVV10", "program": "dft", "energy_above_hull_meV_per_atom": 48, "band_gap_eV": 0.0, "band_gap_with_spin_orbit_eV": 0.0, "magnetic_order": "ferromagnetic", "kind_of_order_is_decided_in_this_method": false}, "notes_on_the_results": {"notes": ["Both edges belong to the majority spin.", "The remaining notes are on the crystal's structure and ground state.", "The ground state's moments on uranium are the spins alone, without the orbital moments that spin–orbit coupling brings. The real moments on uranium, and their order, may be quite different, and in many such metals they vanish.", "The magnetic order is undecided, since the lowest states are too close to rank with confidence.", "Spin–orbit coupling takes the ground state's density of states at the Fermi level from 0.32 to 0.39 per eV per atom."]}, "run_times": {"this_property": ["HSE06 single point with band energies, 3 runs (11 atoms, 45 k-points, spin-polarised): from 8.8 min to 13 min (both of those: bands at 9 k-points) on 32 vCPUs (Intel Xeon), summing to 34 min.", "PBEsol+U single point, 6 runs (11 atoms, 8 k-points, spin-polarised): 10 to 43 s each on 4 vCPUs (Intel Xeon), summing to 2.9 min.", "PBEsol+U search for the lowest filling of the orbitals (11 atoms, 8 k-points, spin-polarised, light settings): 1.9 min on 4 vCPUs (Intel Xeon).", "Together these used 18 vCPU-hours."]}}